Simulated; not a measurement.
{"formula": "Na3Li5Cl8", "space_group": "R-3m", "property": "spin–orbit splittings at the band edges", "method": {"name": "r²SCAN with spin–orbit coupling", "program": "dft", "known_error": "In our tests on 11 semiconductors with no atom heavier than tellurium, r²SCAN's split-off energies were typically 5% under the measured ones (in Carrier and Wei, arXiv:cond-mat/0403409), while its gaps are usually too narrow, and its spin splittings have had only one test against measurement (Sakano et al., arXiv:1205.3005)."}, "notes": ["The bands, and so the gap, were made self-consistent with spin–orbit coupling, with no atom moved.", "The crystal has an inversion, which with time reversal keeps every level twofold, so no band's spins are split.", "The remaining notes are on the crystal's structure and ground state.", "The gap of a halide in r²SCAN is typically 25 to 35% too narrow, by our tests."], "caution": "Some of these results are doubtful; see the notes after them.", "structure": {"cell": {"a": 7.497, "c": 18.475}, "sites": [["Na", "9d", 0.5, 0, 0.5], ["Li", "3a", 0, 0, 0], ["Li", "3b", 0, 0, 0.5], ["Li", "9e", 0.5, 0, 0], ["Cl", "6c", 0, 0, 0.2569], ["Cl", "18h", 0.1622, 0.8378, 0.5878]], "relaxed_in": "r²SCAN", "starting_structure": "a calculated one from the Alexandria database"}, "values": {"r²SCAN_gap_without_the_coupling_eV": 6.6, "r²SCAN_gap_with_the_coupling_eV": 6.56, "valence_top_at": "Γ", "conduction_bottom_at": "Γ", "valence_spin_splitting_meV": 0, "valence_spin_splitting_coefficient_α_eV_Å": 0, "conduction_spin_splitting_meV": 0, "conduction_spin_splitting_coefficient_α_eV_Å": 0}, "ground_state": {"method": "r²SCAN", "program": "dft", "energy_above_hull_meV_per_atom": 18, "magnetic_order": "none"}, "notes_on_the_results": {"notes": ["Without the coupling, the valence edge at Γ has three levels within 6.0 meV. With it, the second pair of levels there lies 4.0 meV lower than the first, and the third 130 meV lower. The closest fit to one threefold level has a split-off energy of 128 meV. That doesn't count as a value, since without the coupling another level lies only 262 meV beyond them, and may be among those pairs.", "Without the coupling, the conduction edge isn't a threefold level that lies clear of the other bands, so it gets no split-off energy."]}, "run_times": {"this_property": ["r²SCAN+SOC single point with band energies (16 atoms, 3×3×3 k-mesh, with a search for the band edges over many further k-points): 10 s on 16 vCPUs (Intel Xeon)."]}}